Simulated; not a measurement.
{"formula": "WCrPt6", "space_group": "P4/mmm", "property": "magnetocrystalline anisotropy and orbital moments", "method": {"name": "r²SCAN with spin–orbit coupling, in the projected form, by second variation, summed by tetrahedra", "program": "dft", "known_error": "On 20 ferromagnetic metals in our tests, given their measured structures and orders, it had the measured easy direction for 16 and the anisotropy constant within a factor of two for 10, but another order can reverse its sign. r²SCAN has no unique form for spins that can tilt. On 60 random magnets with small cells, in the DFT code but with smearing, older PAW data and coarser k-meshes, the spin–orbit part in its multicollinear form, which we trust less, differed from the projected form's by a median of 21%, and had the other sign for 6. In the projected form, second variation came within 10% of self-consistent runs for 56 of the 58 of those that had both."}, "notes": ["With so heavy an element, second variation can be a third off a self-consistent result.", "The anisotropy is for 0 K, and includes the dipolar energy. We haven't tested the orbital moments against measurements.", "An element's sites are numbered as they come in the structure.", "The remaining notes are on the crystal's structure and ground state.", "r²SCAN puts the magnetic metals Cr, Fe and Co too low in energy beside many of their compounds, so one that has been made can seem unstable, most of all where that element is among its competing phases.", "r²SCAN can give a metal moments that are too large, or that the real one lacks, and can choose the wrong order."], "values": {"anisotropy_constant_MJ_per_m3": -3.09, "anisotropy_energy_meV_per_magnetic_atom": -2.3, "easy_plane_at_right_angles_to": "c", "direction_is_clear_of_the_k_point_error": true, "field_that_turns_it_out_of_the_plane_T": 19, "spin_magnetisation_T": 0.42, "orbital_moments_μB": {"spins along c": {"W": -0.038, "Cr": 0.063, "Pt1": 0.006, "Pt3": -0.002}, "spins along a": {"W": -0.037, "Cr": 0.072, "Pt1": 0.004, "Pt3": -0.008}}}, "structure": {"cell": {"a": 3.929, "c": 7.852}, "sites": [["W", "1a", 0, 0, 0], ["Cr", "1b", 0, 0, 0.5], ["Pt", "1c", 0.5, 0.5, 0], ["Pt", "1d", 0.5, 0.5, 0.5], ["Pt", "4i", 0, 0.5, 0.2439]], "relaxed_in": "r²SCAN", "starting_structure": "a calculated one from the Alexandria database"}, "ground_state": {"method": "r²SCAN", "program": "dft", "energy_above_hull_meV_per_atom": 34, "magnetic_order": "ferromagnetic"}, "notes_on_the_results": {"notes": ["Spin–orbit coupling is added to the collinear state by second variation. In r²SCAN the spin moments within atomic spheres are W 0.38, Cr 3.49, Pt3 0.05 μB. The magnetic atoms are taken to be those of Cr.", "The spins lie in the plane at right angles to c. Along c they cost 2.34 meV per magnetic atom more, so K = −3.09 MJ/m³, to within about 0.18 from the k-points and how they are summed.", "In meV per magnetic atom, the energy along a less that along c is made of −2.24 from spin–orbit coupling in second variation with smearing, −0.07 from removing the smearing and −0.03 from the dipolar fields between the atoms (without a sample's shape). Half the change in each element's spin–orbit energy is W −1.12, Cr +0.19, Pt −1.16. That splits what two elements cause together equally between them, and would add up to the first part if second order were exact.", "Orbital moments are means over a site's atoms, projected on orthogonalised (Löwdin) atomic orbitals, in second variation, and positive where parallel to the atom's spin.", "As a magnet it has no easy axis, and so no magnetic hardness.", "The dipolar part is summed over the spin density of the run without spin–orbit coupling. It leaves out each atom's field on itself, taking an atom to be all the points that lie nearest to it.", "In its projected form, r²SCAN sees the spin density only along the direction that is being tested, so a tilt of the spins away from that direction has no exchange field.", "The finest k-mesh has 3,456 points. The directions' energies are summed on it by tetrahedra, which have no smearing but converge more slowly with the k-mesh. The density, the spin and orbital moments and the elements' shares have a Gaussian smearing of 0.1 eV. The PAW data and the cutoff, of 627 eV, are the defaults of the DFT code."]}, "run_times": {"this_property": ["r²SCAN single point (8 atoms, 432 k-points, spin-polarised): 20 s on 4 vCPUs (Intel Xeon).", "NumPy and SciPy, dipolar sum over the spin density: 3 s on 4 vCPUs (Intel Xeon).", "r²SCAN single point with force-theorem magnetic anisotropy, continued from the converged state (8 atoms, 432 k-points, 3,456-point k-mesh for the non-self-consistent bands, spin-polarised): 4.0 min on 4 vCPUs (Intel Xeon).", "Together these used 18 vCPU-minutes."]}}